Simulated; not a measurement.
{"formula": "CsRhMo2O8", "space_group": "P-3m1", "property": "band gap under pressure", "method": {"name": "r²SCAN, from cells of slightly less and more volume with the shape and atoms relaxed, at 0 K", "program": "dft", "known_error": "In our tests of r²SCAN on nine mostly stiff crystals without moments, the gap's dE/d ln V was on average 1.0 eV from the measured one and its dE/dP 7 meV per GPa, though a soft crystal's error per GPa can be many times that."}, "notes": ["The remaining notes are on the crystal's structure and ground state.", "In our tests on compounds of Rh, Ir, Pd, Pt or Au with oxygen or a halogen, the gap in r²SCAN was typically 30 to 50% narrower than HSE06's, which may itself be too wide."], "caution": "Some of these results are doubtful; see the notes after them.", "structure": {"cell": {"a": 5.721, "c": 8.01}, "sites": [["Cs", "1a", 0, 0, 0], ["Rh", "1b", 0, 0, 0.5], ["Mo", "2d", "1/3", "2/3", 0.2885], ["O", "2d", "1/3", "2/3", 0.0732], ["O", "6i", 0.162, 0.838, 0.3547]], "relaxed_in": "r²SCAN", "starting_structure": "a calculated one from the Open Quantum Materials Database"}, "values": {"gap_slope_with_pressure_meV_per_GPa": 12.6, "gap_slope_with_log_volume_eV": -0.31, "least_direct_gap_slope_with_log_volume_eV": -0.42, "hydrostatic_bulk_modulus_GPa": 24.5}, "ground_state": {"method": "r²SCAN", "program": "dft", "energy_above_hull_meV_per_atom": 11, "band_gap_eV": 2.08, "magnetic_order": "none"}, "notes_on_the_results": {"notes": ["With 2% less and more volume (steps of 0.02 in ln V), and the shape and atoms relaxed, the pressure changes by +0.53 and −0.45 GPa, which is a bulk modulus of 24.5 GPa. Each 1% of volume changes a by 0.06% and c by 0.88%.", "The r²SCAN gap changes by +6 meV when squeezed and by −6 meV when stretched, so dE/d ln V is −0.31 eV and dE/dP is 12.6 meV per GPa.", "The least direct gap changes by +8 meV when squeezed and by −8 meV when stretched, so its dE/d ln V is −0.42 eV and its dE/dP is 16.9 meV per GPa.", "A slope of under 1 eV in the volume is within the method's error, so even its sign is unsure.", "The remaining notes are on the crystal's structure and ground state.", "The crystal lies 11 meV per atom above another structure of this formula, one built by analogy with a form of CsMnMo₂O₈, in space group C2/m."]}, "run_times": {"this_property": ["r²SCAN relaxation in a fixed cell, 5 runs (12 atoms, 240 k-points): from 5 s (3 steps) to 16 s (5 steps) on 16 vCPUs, summing to 49 s.", "r²SCAN single point with band energies, 3 runs (12 atoms, 48 k-points, bands at 38 k-points): 6 to 9 s each on 4 vCPUs (AMD EPYC), summing to 21 s.", "Together these used 14 vCPU-minutes."]}}